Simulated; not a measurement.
{"formula": "AgNiBr4", "space_group": "P2/m", "property": "band gap", "method": {"name": "HSE06, without phonons or spin–orbit coupling", "program": "dft", "known_error": "In our tests HSE06 and r²SCAN disagreed on which magnets are half-metals, as on Co₂MnSi and Co₂FeSi, and we have no test of one spin's gap against measurement."}, "notes": ["HSE06 exaggerates a metal's splitting of the spins, and can make a half-metal of one that really has no such gap, or no moments.", "The calculation keeps the crystal's symmetry, so it could miss a gap that needs orbitals or charges to order, or atoms to pair.", "The remaining notes are on the crystal's structure and ground state.", "r²SCAN+U+rVV10 can choose the wrong magnetic order, or give one to a crystal that really has none."], "caution": "The crystal's structure or ground state is in some doubt; see the notes after the results.", "values": {"band_gap_eV": 0.0, "gap_of_one_spin_eV": 4.78, "sizes_of_the_largest_moments_within_atomic_spheres_μB": {"Ni": 1.65, "Br": 0.26, "Ag": 0.26}}, "structure": {"cell": {"a": 6.641, "b": 3.736, "c": 6.511, "beta": 110.46}, "sites": [["Ag", "1a", 0, 0, 0], ["Ni", "1e", 0.5, 0.5, 0], ["Br", "2m", 0.2674, 0, 0.7612], ["Br", "2n", 0.2746, 0.5, 0.2478]], "relaxed_in": "r²SCAN+U+rVV10 (U = 2.4 eV on Ni)", "starting_structure": "a calculated one from the Alexandria database"}, "ground_state": {"method": "r²SCAN+U+rVV10", "program": "dft", "energy_above_hull_meV_per_atom": 35, "band_gap_eV": 0.0, "magnetic_order": "ferromagnetic", "kind_of_order_is_decided_in_this_method": false}, "notes_on_the_results": {"notes": ["It is a half-metal in HSE06: the majority spin has a gap of 4.78 eV, with the Fermi level about 0.4 eV above the gap's lower edge.", "In r²SCAN+U+rVV10 it isn't a half-metal.", "The remaining notes are on the crystal's structure and ground state.", "The magnetic order is undecided, since the lowest states are too close to rank with confidence.", "The crystal comes out as a metal with its U, which suits insulators: a U favours moments, and an order of charges or orbitals that would open a gap can be missed."]}, "run_times": {"this_property": ["HSE06 single point with band energies, 2 runs (6 atoms, 96 k-points, bands at 8 k-points, spin-polarised): 21 to 54 s each on 16 vCPUs.", "PBEsol+U single point, 2 runs (6 atoms, 16 k-points, spin-polarised): 7 to 8 s each on 4 vCPUs (Intel Xeon).", "PBEsol+U search for the lowest filling of the orbitals (6 atoms, 16 k-points, spin-polarised, light settings): 10 s on 4 vCPUs (Intel Xeon).", "Together these used 22 vCPU-minutes."]}}